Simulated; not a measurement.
{"formula": "CsNbB2O6", "space_group": "Pmn2_1", "property": "the gap and the moments in a hybrid functional", "method": {"name": "a hybrid functional, starting from the crystal as relaxed in r²SCAN", "program": "dft", "settings": {"hybrid": "r2SCANh"}, "run_in": "r²SCANh", "as_run": ["The DFT code calculated the crystal as relaxed in r²SCAN, with no atom moved, in r²SCANh, which has 10% exact exchange at every range, with the rest of exchange and correlation from r²SCAN."], "in_general": "Bands and any moments are made self-consistent in the hybrid from the ground state's magnetic order, with atoms held and without spin–orbit coupling. The less a crystal screens, the more exact exchange it needs. In our tests against 125 nonmagnetic solids' measured gaps, HSE06 was mostly nearer where PBE0 gave under 5 eV, which averaged 0.5 too wide. PBE0 was nearer above. Beyond 6.5 eV both fell short. The DFT code gives the levels and the moments, and our own scripts find the band edges among them."}, "notes": ["The DFT code calculated the crystal as relaxed in r²SCAN, with no atom moved, in r²SCANh, which has 10% exact exchange at every range, with the rest of exchange and correlation from r²SCAN."], "structure": {"cell": {"a": 7.579, "b": 3.996, "c": 9.766}, "sites": [["Cs", "2a", 0, 0.0305, 0], ["Nb", "2a", 0, 0.3859, 0.3897], ["B", "4b", 0.1632, 0.5111, 0.678], ["O", "2a", 0, 0.5346, 0.7439], ["O", "2a", 0, 0.937, 0.3889], ["O", "4b", 0.1765, 0.4408, 0.5429], ["O", "4b", 0.191, 0.4346, 0.2551]], "relaxed_in": "r²SCAN", "starting_structure": "a measured one from the Crystallography Open Database"}, "values": {"band_gap_by_r²SCANh_in_eV": 4.64}, "notes_on_the_results": {"notes": ["Band gap (r²SCANh): 4.64 eV, indirect, from the zone-boundary point k = (0, 0.5, 0) to Γ. The least direct gap is 4.86 eV, at Γ. r²SCAN's own gap is 3.81 eV, and its least direct gap is 4.00 eV. Here k is in the reciprocal axes of the conventional cell."]}, "run_times": {"this_calculation": ["r²SCANh single point with band energies (20 atoms, 20 k-points, bands at 7 k-points): 32 s on 16 vCPUs (Intel Xeon)."]}}